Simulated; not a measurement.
{"what": "the O 1s, Al 2p and Zn 2p XPS lines at a defect", "defect": "a vacancy of O", "passivant": "2 H", "place": "0.2 Å into the amorphous InGaZn₄O₇ from interface 2, amorphous InGaZn₄O₇ over amorphous Al₂O₃", "stack": "amorphous Al₂O₃ on amorphous InGaZn₄O₇", "model": "The clean cell has 273 atoms and is 11.0 × 11.0 Å in the plane. It repeats 14 Å of amorphous InGaZn₄O₇ and 11 Å of amorphous Al₂O₃, with no vacuum. The periodic stack has 14 Å of amorphous InGaZn₄O₇ and 11 Å of amorphous Al₂O₃, with two abrupt interfaces and no hydrogen. Both glasses were melted and quenched together, with walls to keep their cations from mixing, on the learned potential NEP89, and then annealed on the learned potential PET-MAD, while a restraint kept the layers from polarising along the normal. This one was chosen from 10 that r²SCAN relaxed, by their energies, gaps, built-in fields and odd coordinations. r²SCAN aged it by keeping whichever of 490 local disturbances lowered it, and relaxed its atoms and its period at a fixed area. The disorder of so small a cell leaves a built-in field of about 0.6 V/nm in the amorphous Al₂O₃, in r²SCAN. It is one model of many possible local structures.", "method": "XPS binding energies by ΔSCF in VASP 6.6.1, with plane waves to 420 eV and PAW potentials, in the screened hybrid HSE06, the meta-GGA r²SCAN and the GGA PBEsol, each self-consistent. A binding energy is the total energy with one core electron taken from one atom, less the ground state's, with the atoms held. The valence electrons relax about the hole. The hole is spherical and has no spin, and the other core electrons are frozen, so there are no multiplets, spin–orbit splittings, satellites or widths. The structures were relaxed beforehand in our DFT code's HSE06. The runs have the one k-point (¼, ¼, ¼). The electron leaves the cell, and the hole's periodic images are removed by this study's own solution of Komsa and Pasquarello's model, with the layers' calculated optical permittivities. That leaves a lone hole at its nearest interface, with the thick layer on each side going on for ever, and with any layer of under 8.5 Å between them as it is. No layer has free carriers. The defect has the lowest form that a search found near its site, from starts that were built by rule or proposed by learned potentials. It's named as it was built, and its bonds show what it became. Only a few of the added and near atoms have a hole. Most near ones were picked for a bond to an added atom or for the largest change of their potential in our DFT code, so they aren't typical. Each charge has the spin that a search for lower electronic states found in our DFT code, and keeps it with the hole. Of the charges that stayed at the defect, those given are up to three that HSE06 has lowest as the Fermi level crosses the upper half of the gap of amorphous InGaZn₄O₇, with the one at its top, and the neutral one of a bare O vacancy. None under −4 was tried, and those over +4 only for some impurities and added protons. The defect's own images are removed by that model too, with static permittivities, and its cell is lined up with the clean stack at the far atoms. The PAW files are Al_GW, Ga_d, H, In_d, O and Zn. VASP's warning from BRMIX comes once, as a charged cell's run starts from neutral atoms' densities, and is harmless there. Where mixing didn't settle, a run went on by direct minimisation, and any error from FEXCP is that first try's.", "known_errors": "Against measurements, this study's HSE06 values (r²SCAN's at metals) were off on average by 0.32 eV (28.4%) in 55 shifts of atoms at interfaces or defects (with the right sign in 50 of the 51 of 0.3 eV or more), 0.33 eV (12.1%) in 16 shifts between layers (with the right sign in 16 of the 16 of 0.3 eV or more) and 0.42 eV (42% of a typical shift of 1 eV) in 38 lines counted from another element's or from a metal's Fermi level. Our marks are 25% with nine right signs in ten for each of the first two groups, and 0.5 eV for the third. By those, the first misses. Without GeO₂'s values, whose miss led us to change Ge's PAW file, the first group was 0.29 eV (26.6%) off, and the first misses. 49 more measured values have no calculated one. A measured peak's assignment to a bonding is itself often inferred, and some were measured on another shell, as Ga's and Ge's 3d. Of the shifts in the first two groups, O's 12 were 0.50 eV (32.1%) off. As a test of the frozen core, HSE06's shifts between gas molecules were set against all-electron ΔSCF in PySCF: O 1s was, on average over 15 shifts, 0.02 eV (1%) off; Al 2p was, on average over 2 shifts, 0.15 eV (12%) off; Zn 2p was, on average over 2 shifts, 0.07 eV (5%) too small. In r²SCAN, a cell of twice the area moved six shifts in three clean stacks by up to 0.04 eV (4% of a shift of 1 eV), and a 4 × 4 mesh of k-points by up to 0.01. A shift between two layers includes this model's interface dipole. Its error can only be judged from the band offsets, which have the functional's own error too. Over this study's defects the size checks average 0.02, 0.03 and 0.07 eV at charges 0, ±1 and ±2 (about 9, 3 and 6% of the initial-state changes), though far-reaching forms have none. At ±3 and ±4, where few have one, the correction for the defect's images averages 0.4 eV (25%). No higher charge has one, so those are the least sure. ", "notes": ["With the defect in charge +4, the passivant has left the vacancy's neighbours, and bonds only to O242 and O212; O242 lies 1.6 Å from its own site in the clean stack; Al152 lies 1.7 Å from its own site in the clean stack; 26 bonds beyond the defect's own atoms have formed or broken, so the changes include a rearrangement of the stack.", "With the defect in charge +2, Al152 lies 2.2 Å from its own site in the clean stack; 7 bonds beyond the defect's own atoms have formed or broken, so the changes include a rearrangement of the stack."], "conventions": "A shift is positive where the binding energy is higher, and counts from a layer's mean line in the clean stack: O 1s and Zn 2p from that of the amorphous InGaZn₄O₇ and O 1s and Al 2p from that of the amorphous Al₂O₃. A mean line is that of the layer's regular inner atoms, with their mean initial state and the mean screening of up to three of them. A shift's initial-state part is that of the core's Kohn–Sham level in the ground state, and its final-state part is the rest, which comes from how the hole is screened. Where both layers have an element, each atom's shift counts from the layer in which it lies. No shift between the two layers is given, since this model's interface dipole is probably far from a real stack's. Each binding energy is calculated as a difference from the same line in a gas, and put on an absolute scale by the measured O 1s at 539.9 eV in H₂O (as given in Huang, J. Chem. Theory Comput., 20, 7990, 2024), Al 2p at 79.33 eV in Al(C₅H₇O₂)₃ (as given in Schaaf, Lawrence Berkeley Laboratory preprint LBL-4176, 1975, on an old scale that is probably about 0.2 eV low) and Zn 2p₃/₂ at 1029.1 eV in Zn (as given in J. Chem. Phys., 68, 696, 1978). A shift uses no measured value. The valence edge of amorphous InGaZn₄O₇ is its bulk's, at the layer's middle in the clean stack, in each functional's own bands, and a crystal's includes spin–orbit coupling. Its distance from this cell's last filled level is our DFT code's, with r²SCAN's for PBEsol. A measurement from the Fermi level is higher by that level's height over the edge. An IAO charge is an atom's charge in our DFT code's intrinsic atomic orbitals, in HSE06, without the hole. Atoms keep their numbers in the clean stack. A depth counts from the plane that divides two layers, which an interface's own atoms can lie on either side of. Interface 1 is amorphous InGaZn₄O₇ under amorphous Al₂O₃. Interface 2 is amorphous InGaZn₄O₇ over amorphous Al₂O₃. Added atoms follow the last. A change is an atom's binding energy with the defect, less its own in the clean stack. Places in Å count from the defect's centre, with z across the layers. In the model of the images the defect is three Gaussian charges of either sign, at that centre and 4 Å above and below it, which add up to its own and are fitted to the far atoms' levels.", "mean_lines_of_the_clean_stack": [{"line": "Zn 2p", "layer": "amorphous InGaZn₄O₇", "inner_atoms": 23, "of_which_a_hole_counts_in_the_mean": 3, "shift_eV": "the zero", "Zn 2p₃/₂ binding energy from the valence edge of amorphous InGaZn₄O₇, eV": {"HSE06": 1019.21, "r²SCAN": 1019.88, "PBEsol": 1019.96}, "standard_deviation_of_their_initial_state_shifts_in_PBEsol_eV": 0.23, "slope_of_the_layer's_initial_state_shifts_along_z_in_PBEsol_eV_per_nm": -0.35, "part of the line that is screening by the other layers, in the continuum model, eV": 0.03}, {"line": "O 1s", "layer": "amorphous InGaZn₄O₇", "inner_atoms": 42, "of_which_a_hole_counts_in_the_mean": 3, "shift_eV": "the zero", "O 1s binding energy from the valence edge of amorphous InGaZn₄O₇, eV": {"HSE06": 527.95, "r²SCAN": 528.76, "PBEsol": 529.07}, "standard_deviation_of_their_initial_state_shifts_in_PBEsol_eV": 0.35, "slope_of_the_layer's_initial_state_shifts_along_z_in_PBEsol_eV_per_nm": -0.35, "part of the line that is screening by the other layers, in the continuum model, eV": 0.03}, {"line": "Al 2p", "layer": "amorphous Al₂O₃", "inner_atoms": 26, "of_which_a_hole_counts_in_the_mean": 3, "shift_eV": "the zero", "Al 2p binding energy on a scale that puts the mean O 1s line of the amorphous Al₂O₃ at 531 eV, eV": {"HSE06": 74.61, "r²SCAN": 74.56, "PBEsol": 74.47}, "standard_deviation_of_their_initial_state_shifts_in_PBEsol_eV": 0.28, "slope_of_the_layer's_initial_state_shifts_along_z_in_PBEsol_eV_per_nm": 0.39, "part of the line that is screening by the other layers, in the continuum model, eV": -0.05}, {"line": "O 1s", "layer": "amorphous Al₂O₃", "inner_atoms": 34, "of_which_a_hole_counts_in_the_mean": 3, "shift_eV": "the zero", "standard_deviation_of_their_initial_state_shifts_in_PBEsol_eV": 0.35, "slope_of_the_layer's_initial_state_shifts_along_z_in_PBEsol_eV_per_nm": 0.39, "part of the line that is screening by the other layers, in the continuum model, eV": -0.05}], "the_same_atoms_in_the_clean_stack": [{"atom": "O242", "place": "0.8 Å into the amorphous Al₂O₃ from interface 2", "bonds_angstrom": {"Al175": 1.712, "Al170": 1.771, "Zn58": 1.92}, "bond_angles_degrees": [101, 114, 141], "iao_charge": -1.03, "O 1s shift, eV": {"HSE06": -0.37, "r²SCAN": -0.4, "PBEsol": -0.39}, "parts_of_PBEsol's_shift_eV": {"initial_state": -0.2, "final_state": -0.19}}, {"atom": "O135", "place": "1.3 Å into the amorphous Al₂O₃ from interface 2", "bonds_angstrom": {"Al152": 1.746, "Al154": 1.84, "In20": 2.227}, "bond_angles_degrees": [103, 122, 135], "iao_charge": -0.89, "O 1s shift, eV": {"HSE06": -0.29, "r²SCAN": -0.34, "PBEsol": -0.35}, "parts_of_PBEsol's_shift_eV": {"initial_state": 0.1, "final_state": -0.45}}, {"atom": "Al152", "place": "1.5 Å into the amorphous Al₂O₃ from interface 2", "bonds_angstrom": {"O135": 1.746, "O221": 1.784, "O113": 1.796, "O129": 1.831}, "iao_charge": 1.29, "Al 2p shift, eV": {"HSE06": 0.2, "r²SCAN": 0.14, "PBEsol": 0.15}, "parts_of_PBEsol's_shift_eV": {"initial_state": 0.3, "final_state": -0.15}}, {"atom": "Zn58", "place": "at interface 2", "bonds_angstrom": {"O242": 1.92, "O95": 1.934, "O113": 2.017, "O235": 2.081}, "iao_charge": 1.52, "Zn 2p shift, eV": {"HSE06": 0.34, "r²SCAN": 0.34, "PBEsol": 0.33}, "parts_of_PBEsol's_shift_eV": {"initial_state": 0.18, "final_state": 0.15}}], "with_the_defect": [{"charge": "+4", "net_spin_moment_mu_B": 0, "Fermi levels at which our DFT code's HSE06 has it lowest of the charges that stayed at the defect, in eV over the valence edge of amorphous InGaZn₄O₇ where that layer comes nearest, in a gap of 2.47 eV": [0.0, 1.96], "place": "0.3 Å into the amorphous InGaZn₄O₇ from interface 2", "new_bonds_angstrom": {"Ga7–O93": 1.99, "In12–O90": 2.19, "In14–O81": 2.45, "In19–O131": 2.13, "Zn29–O212": 2.13, "Zn30–O271": 2.13, "Zn40–O136": 2.17, "Zn47–O139": 1.99, "Zn60–O253": 2.1, "O70–Al164": 2.07, "O100–Al152": 2.1, "O130–Al145": 1.95, "Al152–O225": 1.99, "Al170–O198": 1.94, "Al175–O214": 1.86, "Al193–O236": 2.02, "O212–H275": 0.97, "O242–H274": 0.97}, "broken_bonds_angstrom": {"Ga7–O212": 2.57, "Ga11–O131": 3.55, "In12–O108": 2.89, "In19–O212": 4.1, "In20–O139": 3.22, "Zn32–O271": 2.48, "Zn33–O85": 2.86, "Zn40–O93": 2.95, "Zn42–O92": 2.56, "Zn47–O108": 2.81, "Zn64–O90": 2.89, "Al151–O225": 2.33, "Al170–O242": 3.65, "Al191–O214": 3.05}, "atoms_with_a_hole": [{"atom": "O242", "which": "bonded to the added H", "place": "0.3 Å into the amorphous Al₂O₃ from interface 2", "bonds_angstrom": {"H274": 0.975, "Al175": 1.875, "Zn58": 1.918}, "bond_angles_degrees": [100, 109, 111], "iao_charge": -0.91, "O 1s shift, eV": {"HSE06": 2.76, "r²SCAN": 2.63, "PBEsol": 2.42}, "parts_of_PBEsol's_shift_eV": {"initial_state": 2.47, "final_state": -0.05}, "change_eV": {"HSE06": 3.13, "r²SCAN": 3.03, "PBEsol": 2.81}, "parts_of_PBEsol's_change_eV": {"initial_state": 2.67, "final_state": 0.14}}, {"atom": "O135", "which": "3.7 Å from the defect's centre", "place": "1.6 Å into the amorphous Al₂O₃ from interface 2", "bonds_angstrom": {"Al154": 1.845, "Al152": 1.849, "In20": 2.134}, "bond_angles_degrees": [100, 119, 137], "iao_charge": -0.87, "O 1s shift, eV": {"HSE06": 0.96, "r²SCAN": 0.85, "PBEsol": 0.78}, "parts_of_PBEsol's_shift_eV": {"initial_state": 1.37, "final_state": -0.59}, "change_eV": {"HSE06": 1.24, "r²SCAN": 1.18, "PBEsol": 1.13}, "parts_of_PBEsol's_change_eV": {"initial_state": 1.27, "final_state": -0.14}}, {"atom": "Al152", "which": "4.1 Å from the defect's centre", "place": "3.1 Å into the amorphous Al₂O₃ from interface 2", "bonds_angstrom": {"O129": 1.799, "O221": 1.823, "O135": 1.849, "O225": 1.994, "O100": 2.095}, "iao_charge": 1.33, "Al 2p shift, eV": {"HSE06": 2.23, "r²SCAN": 2.14, "PBEsol": 2.03}, "parts_of_PBEsol's_shift_eV": {"initial_state": 2.17, "final_state": -0.14}, "change_eV": {"HSE06": 2.03, "r²SCAN": 2.0, "PBEsol": 1.88}, "parts_of_PBEsol's_change_eV": {"initial_state": 1.87, "final_state": 0.01}}, {"atom": "Zn58", "which": "1.8 Å from the defect's centre", "place": "at interface 2", "bonds_angstrom": {"O95": 1.857, "O235": 1.906, "O242": 1.918}, "bond_angles_degrees": [109, 116, 133], "iao_charge": 1.5, "Zn 2p shift, eV": {"HSE06": 2.13, "r²SCAN": 2.05, "PBEsol": 1.95}, "parts_of_PBEsol's_shift_eV": {"initial_state": 1.82, "final_state": 0.13}, "change_eV": {"HSE06": 1.79, "r²SCAN": 1.71, "PBEsol": 1.62}, "parts_of_PBEsol's_change_eV": {"initial_state": 1.64, "final_state": -0.02}}], "near_atoms_angstrom": {"O242": [0.04, -0.13, -0.54], "H274": [0.39, 0.17, -1.4], "Zn58": [-1.25, 1.25, -0.22], "Al175": [-0.78, -1.8, -0.75], "H275": [-1.48, -0.8, 1.49], "O212": [-1.58, -1.55, 0.89], "O214": [-0.99, -1.52, -2.57], "In19": [1.7, 0.08, 2.74], "O235": [-2.11, 1.7, -1.86], "O221": [0.3, -3.22], "O135": [2.06, 2.35, -1.89], "O205": [-3.65, 0.03, -0.61], "O120": [3.29, 0.92, 1.53], "In20": [3.05, 2.45, 0.0], "O83": [-2.2, -0.61, 3.23], "Zn29": [-3.56, -1.8, 0.15], "Al193": [-0.54, -0.55, -4.01], "Al152": [2.08, 1.24, -3.36], "Al159": [-1.1, 2.12, -3.39], "Ga7": [-1.72, -2.4, 3.32], "Zn25": [-4.11, -0.36, 2.87]}, "PBEsol's initial-state changes of the near atoms' lines, with no hole, eV": {"O242 1s": 2.67, "Zn58 2p": 1.64, "Al175 2p": 1.68, "O212 1s": 1.32, "O214 1s": 1.49, "In19 3d": 1.06, "O235 1s": 1.6, "O221 1s": 0.86, "O135 1s": 1.27, "O205 1s": 1.22, "O120 1s": 1.18, "In20 3d": 1.31, "O83 1s": 0.79, "Zn29 2p": 0.51, "Al193 2p": 1.08, "Al152 2p": 1.87, "Al159 2p": 0.91, "Ga7 2p": 0.87, "Zn25 2p": 0.59}}, {"charge": "+2", "net_spin_moment_mu_B": 0, "Fermi levels at which our DFT code's HSE06 has it lowest of the charges that stayed at the defect, in eV over the valence edge of amorphous InGaZn₄O₇ where that layer comes nearest, in a gap of 2.47 eV": [1.96, 2.47], "place": "0.1 Å into the amorphous Al₂O₃ from interface 2", "new_bonds_angstrom": {"In19–H275": 1.97, "Zn58–H275": 1.8, "Zn60–O253": 2.14, "O70–Al164": 2.08, "O100–Al152": 1.88, "O135–H274": 0.96, "Al152–O225": 1.94, "Al152–O263": 1.89, "Al193–O236": 1.95}, "broken_bonds_angstrom": {"Zn60–O80": 2.77, "O100–Al165": 2.76, "O135–Al152": 3.11, "Al151–O225": 2.36, "Al173–O201": 2.52}, "atoms_with_a_hole": [{"atom": "O242", "which": "2.9 Å from the defect's centre", "place": "0.8 Å into the amorphous Al₂O₃ from interface 2", "bonds_angstrom": {"Al175": 1.729, "Al170": 1.779, "Zn58": 1.906}, "bond_angles_degrees": [101, 114, 132], "iao_charge": -1.02, "O 1s shift, eV": {"HSE06": 0.47, "r²SCAN": 0.41, "PBEsol": 0.41}, "parts_of_PBEsol's_shift_eV": {"initial_state": 0.73, "final_state": -0.32}, "change_eV": {"HSE06": 0.84, "r²SCAN": 0.82, "PBEsol": 0.8}, "parts_of_PBEsol's_change_eV": {"initial_state": 0.93, "final_state": -0.13}}, {"atom": "O135", "which": "bonded to the added H", "place": "1.2 Å into the amorphous Al₂O₃ from interface 2", "bonds_angstrom": {"H274": 0.961, "Al154": 1.903, "In20": 2.263}, "bond_angles_degrees": [108, 113, 133], "iao_charge": -0.77, "O 1s shift, eV": {"HSE06": 1.64, "r²SCAN": 1.56, "PBEsol": 1.4}, "parts_of_PBEsol's_shift_eV": {"initial_state": 1.61, "final_state": -0.21}, "change_eV": {"HSE06": 1.93, "r²SCAN": 1.9, "PBEsol": 1.75}, "parts_of_PBEsol's_change_eV": {"initial_state": 1.51, "final_state": 0.24}}, {"atom": "Al152", "which": "3.7 Å from the defect's centre", "place": "3.6 Å into the amorphous Al₂O₃ from interface 2", "bonds_angstrom": {"O129": 1.826, "O221": 1.843, "O100": 1.88, "O263": 1.894, "O225": 1.942}, "iao_charge": 1.35, "Al 2p shift, eV": {"HSE06": 1.64, "r²SCAN": 1.6, "PBEsol": 1.51}, "parts_of_PBEsol's_shift_eV": {"initial_state": 1.56, "final_state": -0.05}, "change_eV": {"HSE06": 1.45, "r²SCAN": 1.45, "PBEsol": 1.36}, "parts_of_PBEsol's_change_eV": {"initial_state": 1.26, "final_state": 0.1}}, {"atom": "Zn58", "which": "bonded to the added H", "place": "0.1 Å into the amorphous InGaZn₄O₇ from interface 2", "bonds_angstrom": {"H275": 1.796, "O95": 1.904, "O242": 1.906, "O235": 2.148}, "iao_charge": 1.49, "Zn 2p shift, eV": {"HSE06": 1.15, "r²SCAN": 1.12, "PBEsol": 1.08}, "parts_of_PBEsol's_shift_eV": {"initial_state": 1.29, "final_state": -0.21}, "change_eV": {"HSE06": 0.81, "r²SCAN": 0.78, "PBEsol": 0.76}, "parts_of_PBEsol's_change_eV": {"initial_state": 1.11, "final_state": -0.35}}], "near_atoms_angstrom": {"H275": [-0.27, -0.24, 0.79], "H274": [0.27, 0.74, -1.05], "Zn58": [-1.95, 0.05, 0.23], "O135": [0.93, 1.43, -1.12], "In20": [2.14, 1.44, 0.8], "In19": [0.16, -1.14, 2.49], "O242": [-2.29, -1.56, -0.74], "O221": [-0.66, -0.21, -2.94], "O120": [2.23, -0.38, 2.13], "O226": [0.51, 2.81, 1.5], "O95": [-2.54, 1.3, 1.53], "O129": [2.18, -1.16, -2.28], "O212": [-1.54, -2.49, 1.76], "Zn59": [-1.03, 2.16, 2.51], "Al175": [-1.83, -2.99, 0.1], "O223": [-1.29, 2.48, -2.25], "O97": [-0.72, 0.54, 3.52], "Al154": [0.46, 2.8, -2.35], "Al152": [1.05, -0.5, -3.55], "Al159": [-2.19, 1.02, -2.95], "O254": [2.21, 3.22, -2.26]}, "PBEsol's initial-state changes of the near atoms' lines, with no hole, eV": {"Zn58 2p": 1.11, "O135 1s": 1.51, "In20 3d": 0.48, "In19 3d": 0.44, "O242 1s": 0.93, "O221 1s": 0.48, "O120 1s": 0.49, "O226 1s": 0.38, "O95 1s": 0.41, "O129 1s": 0.3, "O212 1s": 0.34, "Zn59 2p": 0.33, "Al175 2p": 0.49, "O223 1s": 0.68, "O97 1s": 0.23, "Al154 2p": 0.82, "Al152 2p": 1.26, "Al159 2p": 0.68, "O254 1s": 0.92}}], "agreement_of_the_functionals_on_the_changes": {"margin": 0.1, "all methods": {"on_each_atom's_sign": {"agree": 8, "disagree": 0}, "on_each_pair's_order": {"agree": 26, "disagree": 0, "too_close_to_tell": 2}}, "r²SCAN against HSE06": {"on_each_atom's_sign": {"agree": 8, "disagree": 0}, "on_each_pair's_order": {"agree": 26, "disagree": 0, "too_close_to_tell": 2}, "mean_difference": -0.0438, "mean_absolute_difference_as_percent_of_the_mean_size": 2.6, "mean_absolute_difference_in_changes_between_atoms_as_percent_of_their_mean_size": 4.4}, "PBEsol against HSE06": {"on_each_atom's_sign": {"agree": 8, "disagree": 0}, "on_each_pair's_order": {"agree": 26, "disagree": 0, "too_close_to_tell": 2}, "mean_difference": -0.139, "mean_absolute_difference_as_percent_of_the_mean_size": 8.4, "mean_absolute_difference_in_changes_between_atoms_as_percent_of_their_mean_size": 11.7}}, "median minutes for one hole on 32 CPUs, with each functional starting from the last one's orbitals": {"PBEsol": 6.7, "r²SCAN": 5.8, "HSE06": 55.1}, "run_times": ["single points of the ground state in VASP, in PBEsol, then r²SCAN, then HSE06, 3 runs (273 to 274 atoms): 3,580 to 5,150 s each on 32 vCPUs (AMD EPYC).", "single points with a core hole in VASP, in PBEsol, then r²SCAN, then HSE06, 24 runs (273 to 274 atoms): 3,065 to 10,407 s each on 32 vCPUs (AMD EPYC, Intel Xeon)."]}